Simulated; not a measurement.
{"formula": "Ba5Mg2", "space_group": "Ibam", "property": "surface energy and work function", "of": {"face": "(0 1 0)", "termination": "Ba, with Mg at 1.95 Å beneath it as cut"}, "method": {"name": "r²SCAN on a slab", "program": "dft", "known_error": "In our r²SCAN tests on four faces of Fe and Ni, work functions were 0.25 to 1.0 eV too low, and Fe's mean surface energy matched measurement; other magnets' are untested."}, "notes": ["The slab was started in the crystal's magnetic order, and no other was tried at the face.", "The surface stress is rough: in our test on one face of a metal, it went from 0.8 to 1.9 N/m with the mesh and the thickness.", "The cut breaks 15.3 Ba–Ba (4.30 to 4.83 Å) and 10.2 Ba–Mg (4.08 Å) bonds per nm², for the two new faces together.", "The slab is bare and stoichiometric. A learned potential (PET-OMat) chose its cut and starting positions, from which r²SCAN relaxed it. A reconstruction may have been missed, and no other thickness was tried."], "caution": "The crystal's structure or ground state is in some doubt; see the notes after the results.", "structure": {"cell": {"a": 9.531, "b": 18.475, "c": 8.205}, "sites": [["Ba", "4a", 0, 0, 0.25], ["Ba", "8g", 0, 0.2291, 0.25], ["Ba", "8j", 0.1504, 0.4188, 0], ["Mg", "8j", 0.2366, 0.6238, 0]], "relaxed_in": "r²SCAN", "starting_structure": "a calculated one from the Alexandria database", "slab": {"atoms": 28, "thickness_A": 18.5, "surface_cell": {"a": 8.2, "b": 9.53, "gamma": 90.0}}}, "values": {"surface_energy_J_per_m2": 0.42, "work_function_eV": 2.37, "tensile_surface_stress_averaged_over_directions_N_per_m": 0.1, "outer_atoms_move_out_from_slab_middle_A": {"Ba": -0.04}}, "ground_state": {"method": "r²SCAN", "program": "dft", "energy_above_hull_meV_per_atom": 34, "magnetic_order": "ferromagnetic", "kind_of_order_is_decided_in_this_method": false}, "notes_on_the_results": {"notes": ["Another cut of this face gives 0.39 J/m², as the mean of its two sides.", "The remaining notes are on the crystal's structure and ground state.", "The magnetic order is undecided, since no other order was obtained on this structure. DFT often gives a metal weak moments that the real one lacks, so this one's may not be real.", "A distortion to a lower symmetry shifts atoms by up to 0.01 Å, which is averaged out in the structure that is given."]}, "run_times": {"this_property": ["The learned potential PET-OMat, first guess at the structure, which DFT may not use (14 atoms): 8 s on 4 vCPUs (AMD EPYC).", "The learned potential PET-OMat, screening and relaxations of candidate slabs, 3 runs (at most 96 atoms): from 48 s (1 face) to 3.3 min (13 faces) on 16 vCPUs, summing to 5.0 min.", "r²SCAN relaxation in a fixed cell, 5 runs (spin-polarised, cell with vacuum): from 4.7 min (28 atoms, 20 k-points, 4 steps) to 46 min (56 atoms, 8 k-points, 6 steps) on 16 vCPUs, summing to 90 min.", "r²SCAN single point, 9 runs (spin-polarised): from 3.7 min (14 atoms, 392 k-points) to 31 min (56 atoms, 18 k-points, cell with vacuum) on 16 vCPUs, summing to 89 min.", "Together these used 49 vCPU-hours.", "These runs were for 5 cuts of its faces together."]}}